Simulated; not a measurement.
{"property": "capture of carriers at a defect's level", "host": "Hf₀.₅Zr₀.₅O₂ in hafnia's polar orthorhombic form, with Hf and Zr in alternate (001) planes", "formula": "HfZrO4", "space_group": "Pc", "defect": "F on a site of O next to a vacancy of Zr", "symbol": "F_O–v_Zr", "level": "(+1/0)", "lies_on": "site 2 of O's 4 kinds (2 Hf and 1 Zr at a mean 2.11 Å in the crystal)", "method": "Every value is calculated by DFT, and not measured, in our plane-wave PAW DFT code. Each is under its method's name: the screened hybrid HSE06; DD-r²SCAN, which is r²SCAN with a share of 1/ε∞ = 0.205 of unscreened exact exchange; the middle-range hybrid HISS; or plain r²SCAN, whose gap is too narrow. The cell has 144 sites, on r²SCAN's lattice, with one mean-value k-point and smooth cutoffs centred on 510 eV (HSE06 and HISS) and 570 eV (DD-r²SCAN and r²SCAN). Each charge's start came from a search of many sites, shapes and spins in r²SCAN and HSE06, on an earlier build. HSE06 relaxed those starts. To find two states that a downhill path joins, one charge's structure is then given the other charge and relaxed. Each method relaxed both states at those spins, and followed each along the line through the minima, with closed shells kept unpolarised. Lower electronic states were searched for at both minima's structures, and not at the other points. The points take a looser SCF tolerance than the default, which moved a test's energy by under 0.2 meV. Where the carrier leaves its orbital on the defect, the difference of the two curves is extended as a straight line. Levels have Kumagai and Oba's correction (Phys. Rev. B 89, 195205), and count from that method's own band edges. The ions beyond the cell are added, as a second vibration that a point charge displaces, to the relaxation energies, Huang–Rhys factors, light, barriers and cross-sections. Cross-sections follow Alkauskas, Yan and Van de Walle (Phys. Rev. B 90, 075202), on each method's anharmonic curves. All take HSE06's electron–phonon coupling with the bands within 26 meV of the edge, uncorrected for the cell's charge, and a point charge's Sommerfeld factor at HSE06's harmonic mean mass. That analysis is by our own code. There is no spin–orbit coupling, dispersion term, vibrational entropy or narrowing of the gap by vibrations.", "lab_check": {"result": "This kind missed most of the marks that were set before it was compared with measurements. Only its levels passed. The figures are HSE06's, mostly for Si, Ge and GaN, and no gate oxide or silicon nitride was checked.", "levels": "Passed in HSE06 and DD-r²SCAN, and missed in the other two. 55 of 57 were found, and missed by 0.13 eV on average (10% of the gap), and by up to 0.67. DD-r²SCAN's missed by 0.13, HISS's by 0.18 and r²SCAN's by 0.28. Differences within a host missed by 0.14 eV, which is 90% of their mean size, though those over 0.2 eV had the right sign in 93% of pairs. The only three in oxides (Ga₂O₃ and ZnO) were all about 0.4 eV too shallow (34 to 71% of their depth). HSE06's gaps of GaN and AlN are 8% too narrow, and the other hybrids' 5 to 16% too wide. Oxides' gaps may be further off.", "relaxation_energies": "Missed. 20 were too large by 0.17 eV on average (53% of the measured mean), as an offset and not a factor, and the other hybrids' were larger still. In GaN about 0.07 eV of that comes from how the measured ones are defined. Changes within a host were good to 28%, and those over 0.1 eV had the right sign in 96% of pairs. Ten phonon energies were 37% too low, largely as they leave out the ions beyond the cell.", "light": "Missed. All 16 energies were too low, by 0.45 eV on average (17%; DD-r²SCAN's missed by 12% and HISS's by 11%) and by up to 1.3 in ZnO, though changes over 0.2 eV within a host all had the right sign. Ten widths in GaN were within 11% on average, but their order was unreliable.", "cross_sections": "Missed badly. 30 of 44 got a value. The 16 that release under three times their relaxation energy were off by a median factor of 10, and by up to 10⁵. The other 14 were off by a median factor of about 6,000, and by up to 10¹⁰ or more, nearly all too low, as were all 7 at attractive centres.", "barriers": "Missed. The cross-sections' own had a value for only 11, which missed by 0.02 eV on average, or as much as their size. Of the 16 classical barriers on the curves, 8 were under 0.1 eV, and the rest were 0.12 to 2.3 eV. So a high barrier or a small cross-section here doesn't show that the real capture is slow."}, "known_error": "A random sample, of 69 levels of 25 defects, was repeated in HSE06 in a cell about twice as large, at one k-point. In gaps over 2 eV the levels moved by 0.3% of the gap on average, the relaxation energies by 1.5% of their mean and the barriers by 5% of theirs. In narrower gaps those were 1.3%, 7% and 27%, the last mostly in a few cases. Cross-sections typically moved under twofold, but at worst by over 10⁵ (in Ge). By the later, fuller set of those repeats, about one in nine distances between the minima, and one in seven Huang–Rhys factors, moved by 10% or more. Searching 26 crossings in all coordinates changed their barriers by about 20% of their mean, and lowered 5 by over 0.1 eV. In a small cell, VASP's HSE06 repeated 172 sums of the two relaxation energies to 0.3% of their mean in the wider gaps, and to 0.5% in the narrower. In one more it ended in another electronic state, and was 55% higher. A barrier that rests on an extended curve is rough. Searching 61 defects again, with three times the random moves, found a lower state at 7 of their 183 stable charges (4%).", "definitions": "Q is the mass-weighted distance along the straight line from the higher charge's minimum (x = 0) to the lower's (x = 1). A charge's relaxation energy is its energy at the other's structure above its own minimum. Its phonon energy is from the cell's curvature along Q about that minimum, and its Huang–Rhys factor counts the phonons in its relaxation. A barrier on the curves is the least classical energy at which the two states meet, with the carrier at its band's edge. Tunnelling or a crossing off the line can make a real activation energy far lower, and a repulsive centre's field adds to it. Marcus's is (released − λ)²/4λ, for the mean relaxation energy λ, where the two are within twofold. A capture is inverted if it releases more than the final charge's relaxation energy. Light's energies are vertical ones, between the level and that band's edge. They're given where they lie in the gap and both charges keep the carrier on the defect, and don't show that it glows. A width is at half height, for a Gaussian. It takes one vibration along the line for all those in the cell, and so is narrower than they would give wherever soft and stiff ones both take part. A cross-section is for direct capture by many phonons alone, into one final structure, and is the coefficient over √(3kT/m), with the density-of-states mass. It leaves out capture through excited or hydrogen-like states, other vibrations, Auger capture and light, so a real one can be far larger. The carrier is taken to be in its band, though many oxides trap holes by themselves. A host's atom between the sites, with an empty site beside it, has sometimes just swung aside by about 1 Å, with its bonds whole. A small v is a vacancy.", "notes_with_values_in_HSE06_unless_they_name_another_method": ["In this host HSE06 traps a hole with no defect, about 0.35 eV from its band's edge. So a defect binds one only by as much as its level is deeper than that.", "Some of these results are doubtful; see the notes after them."], "band_gap_eV": {"HSE06": 5.62, "DD-r²SCAN": 6.33, "HISS": 6.49, "r²SCAN": 4.47}, "level_above_valence_band_eV": {"HSE06": 0.6, "DD-r²SCAN": 1.08, "HISS": 0.29, "r²SCAN": -0.08}, "distance_between_the_minima_u½Å": {"HSE06": 4.15, "DD-r²SCAN": 3.38, "HISS": 4.18, "r²SCAN": 3.25}, "longest_move_of_an_atom_Å": {"HSE06": 0.63, "DD-r²SCAN": 0.15, "HISS": 0.62, "r²SCAN": 0.47}, "part_of_each_relaxation_energy_from_ions_beyond_the_cell_eV": 0.29, "states": [{"charge": 1, "net_spin_μB": 0, "structure_in_HSE06": "One O lies between the sites, with 1 O at 1.19 Å. A 7-fold site of Zr is empty, 1.07 Å from the O and 2.48 Å from the F. A 3-fold site of O is empty, 1.07 Å from the O and 3.30 Å from the F. The two empty sites are 2.03 Å apart. Those two atoms are 2.67 Å apart. Of the host's other atoms, these have drawn apart: Hf–O from 2.13 to 2.88 Å.", "relaxation_is_a_rough_one_from_an_extended_curve_in": "HSE06 and r²SCAN", "relaxation_energy_eV": {"HSE06": 1.29, "DD-r²SCAN": 1.02, "HISS": 1.49, "r²SCAN": 0.99}, "phonon_energy_meV": {"HSE06": 25, "DD-r²SCAN": 27, "HISS": 26, "r²SCAN": 19}, "Huang_Rhys_factor": {"HSE06": 44.0, "DD-r²SCAN": 30.0, "HISS": 50.0, "r²SCAN": 41.0}}, {"charge": 0, "net_spin_μB": 1, "structure_in_HSE06": "One O lies between the sites, with 1 O at 1.31 Å and 1 Hf at 2.39 Å. One F lies on a 3-fold site of O, with 2 Hf at 2.06 to 2.13 Å and 3 O at 2.60 to 2.67 Å. A 7-fold site of Zr is empty, 1.60 Å from the O and 2.42 Å from the F. A 3-fold site of O is empty, 1.08 Å from the O and 3.24 Å from the F. The two empty sites are 2.03 Å apart. Those two atoms are 2.85 Å apart.", "relaxation_energy_eV": {"HSE06": 2.1, "DD-r²SCAN": 1.47, "HISS": 2.26, "r²SCAN": 1.43}, "phonon_energy_meV": {"HSE06": 33, "DD-r²SCAN": 31, "HISS": 34, "r²SCAN": 32}, "Huang_Rhys_factor": {"HSE06": 58.0, "DD-r²SCAN": 42.0, "HISS": 61.0, "r²SCAN": 40.0}}], "electron_capture": {"reaction": "F_O–v_Zr(+1) + e⁻ → F_O–v_Zr(0)", "centre": "attractive", "energy_released_eV": {"HSE06": 5.02, "DD-r²SCAN": 5.25, "HISS": 6.21, "r²SCAN": 4.55}, "barrier_rests_on_an_extended_curve_in": "HSE06, DD-r²SCAN, HISS and r²SCAN", "barrier_on_the_curves_eV": {"DD-r²SCAN": "over 2.5"}, "Marcus's_barrier_eV": {"HSE06": 1.64, "DD-r²SCAN": "over 2.5", "HISS": "over 2.5", "r²SCAN": 2.3}, "emitted_light_eV": {"HSE06": 2.92, "DD-r²SCAN": 3.78, "HISS": 3.95, "r²SCAN": 3.12}, "its_width_at_0_K_eV": {"HSE06": 0.63, "DD-r²SCAN": 0.57, "HISS": 0.65, "r²SCAN": 0.63}, "absorbed_light_that_frees_the_carrier_eV": {"DD-r²SCAN": 6.27}, "no_cross_section": "No usable electron–phonon coupling was obtained."}, "hole_capture": {"reaction": "F_O–v_Zr(0) + h⁺ → F_O–v_Zr(+1)", "centre": "neutral", "energy_released_eV": {"HSE06": 0.6, "DD-r²SCAN": 1.08, "HISS": 0.29, "r²SCAN": -0.08}, "barrier_rests_on_an_extended_curve_in": "HSE06, DD-r²SCAN and r²SCAN", "barrier_on_the_curves_eV": {"DD-r²SCAN": 0.0}, "Marcus's_barrier_eV": {"HSE06": 0.18, "DD-r²SCAN": 0.01, "HISS": 0.34, "r²SCAN": 0.34}, "emitted_light_eV": {"DD-r²SCAN": 0.06}, "absorbed_light_that_frees_the_carrier_eV": {"HSE06": 2.7, "DD-r²SCAN": 2.55, "HISS": 2.55, "r²SCAN": 1.35}, "no_cross_section": "No usable electron–phonon coupling was obtained."}, "agreement_between_methods": {"the_level_lies": {"in the gap's lower half": "HSE06, DD-r²SCAN and HISS", "outside the gap": "r²SCAN"}, "the_lower_barrier_on_the_curves_is": {"the hole's": "HSE06, DD-r²SCAN, HISS and r²SCAN"}, "the_electron's_capture_is": {"inverted": "HSE06, DD-r²SCAN, HISS and r²SCAN"}, "the_hole's_capture_is": {"not inverted": "HSE06, HISS and r²SCAN", "inverted": "DD-r²SCAN"}, "range_of_λ_among_the_hybrids_as_percent_of_its_mean": 40}, "atoms_in_HSE06": {"orbital_that_takes_the_carrier": "By Löwdin's projections at x = 0.5 and one k-point, which can make like atoms differ, it has 44% on O1 (mostly p), 31% on O2 (mostly p) and 8% on O6 (mostly p), and 2% on the half of the atoms that is furthest from the defect.", "bonds_and_near_distances_that_change_most_Å_from_+1_to_0": ["O2–O4 3.602 → 4.183", "Hf3–O1 2.914 → 2.389", "Zr2–O1 3.468 → 2.973", "Hf4–O2 2.877 → 2.389", "O5–O2 2.860 → 3.266", "O2–F1 2.566 → 2.967", "Zr2–O2 2.626 → 2.283", "Hf5–O10 2.359 → 2.232", "O2–O1 1.191 → 1.307"], "columns": "atom | place at x = 0, in Å from the defect's middle | move to x = 1, in Å | moments at x = 0 and 1, in μB | Bader charges likewise", "nearest_atoms": ["O1 | 0.02 -0.05 -0.67 | -0.32 -0.46 -0.29 | -0.01 0.57 | 0.02 -0.29", "F1 | -0.66 -0.10 1.92 | -0.02 0.00 -0.07 | 0.00 0.00 | -0.80 -0.79", "O2 | -1.16 0.04 -0.59 | -0.39 -0.19 -0.39 | 0.03 0.34 | -0.12 -0.52", "Hf1 | 0.29 -1.89 2.35 | -0.01 0.02 -0.02 | 0.00 0.00 | 2.80 2.80", "Hf2 | -2.45 1.00 2.33 | 0.01 0.00 -0.02 | 0.00 0.00 | 2.79 2.79", "O3 | 1.43 -2.78 -1.51 | 0.02 -0.02 0.01 | 0.00 0.00 | -1.41 -1.40", "O4 | 1.39 1.97 1.05 | 0.01 0.01 0.01 | 0.01 0.00 | -1.31 -1.32", "Hf3 | 0.17 -1.82 -2.97 | -0.02 0.04 0.05 | 0.01 0.01 | 2.74 2.76", "Zr1 | 2.70 -1.78 -0.14 | -0.02 0.01 0.00 | 0.00 0.00 | 2.71 2.71", "O5 | -1.43 2.31 1.12 | 0.01 0.02 0.01 | 0.01 0.00 | -1.32 -1.33", "O6 | -1.35 2.37 -1.67 | 0.01 0.05 0.00 | -0.03 0.01 | -1.34 -1.34", "O7 | 1.59 2.05 -1.66 | 0.01 0.01 0.00 | -0.01 0.00 | -1.31 -1.32", "O8 | -1.92 -0.04 4.16 | 0.01 -0.01 -0.02 | 0.00 0.00 | -1.36 -1.36", "O9 | 3.27 -0.09 -1.02 | 0.00 0.00 0.00 | 0.00 0.00 | -1.36 -1.37", "O10 | -1.19 -2.60 -1.51 | 0.01 -0.17 -0.03 | 0.00 0.02 | -1.41 -1.38", "Zr2 | -2.85 -1.94 -0.17 | 0.03 0.05 -0.02 | 0.00 0.02 | 2.69 2.72", "Hf4 | -2.44 1.08 -2.94 | 0.06 -0.04 0.06 | 0.00 0.00 | 2.75 2.77", "O11 | 1.93 4.37 1.51 | 0.00 0.01 0.00 | 0.00 0.00 | -1.38 -1.38", "Hf5 | -2.42 -4.13 -2.81 | 0.01 0.00 0.01 | 0.00 0.00 | 2.78 2.78"]}, "curves_in_HSE06": {"columns": "x | Q in u½Å | the cell's energy in eV above its own minimum, of F_O–v_Zr(+1) | of F_O–v_Zr(0). Brackets mark a point that the curve leaves out, as one charge's electrons are changing their state there or before it, and a dash one that wasn't obtained.", "points": ["-1.44 | -5.98 | 2.655 | –", "-1.07 | -4.45 | 1.414 | –", "-0.70 | -2.90 | 0.597 | –", "-0.33 | -1.38 | 0.137 | (2.869)", "0.00 | 0.00 | 0.000 | 1.810", "0.17 | 0.69 | 0.035 | 1.315", "0.33 | 1.38 | 0.139 | 0.879", "0.50 | 2.08 | 0.302 | 0.515", "0.67 | 2.77 | 0.482 | 0.238", "0.83 | 3.46 | (0.558) | 0.062", "1.00 | 4.15 | (0.553) | 0.000", "1.25 | 5.20 | (0.726) | 0.153", "1.50 | 6.22 | (1.181) | 0.604", "1.76 | 7.30 | (1.964) | 1.397", "2.03 | 8.44 | – | 2.628"]}, "host_crystal": {"primitive_cell_Å": ["0.0000 5.0511 0.0000", "-0.0077 0.0000 5.0781", "5.2654 0.0000 -0.0080"], "supercell_matrix": [[-2, 1, -1], [1, -2, -1], [-1, -2, 1]], "nearest_image_Å": 12.5, "means_over_directions_in_r²SCAN": {"optical_permittivity": 4.88, "static_permittivity": 23.6, "mean_longitudinal_optical_phonon_meV": 83}, "masses_of_one_band_and_valley_in_HSE06": {"electron": {"density_of_states": 1.8, "harmonic_mean": 1.8}, "hole": {"density_of_states": 2.5, "harmonic_mean": 1.7}}}, "notes_on_the_results": {"notes_with_values_in_HSE06_unless_they_name_another_method": ["This F_O–v_Zr(+1) lies 0.50 eV above the lowest that was found at that charge, which lies on site 3 of O's 4 kinds (2 Hf and 2 Zr at a mean 2.19 Å in the crystal). The level between the two charges' lowest states, which needs a change of site, is at 1.11 eV from the valence band's edge.", "The search for starts, in HSE06 or r²SCAN, met a state a little under its own lowest F_O–v_Zr(+1), at this charge or another, in which the host had rearranged further or another defect had formed. That state wasn't taken as a start.", "At its own structure F_O–v_Zr(+1) has a lower electronic state than the one whose values are given: by 0.41 eV in HSE06 (net spin 2 μB), 1.13 eV in HISS (net spin 2 μB) and 0.35 eV in r²SCAN (net spin 2 μB).", "At the other charge's structure F_O–v_Zr(+1) has a lower electronic state than the one whose values are given: by 1.20 eV in HISS (net spin 2 μB).", "In HSE06 and HISS an atom moves by over 0.6 Å, so one straight vibration describes the change only roughly.", "In DD-r²SCAN an atom ended over 0.25 Å from its start, so the values are for another structure than HSE06's.", "In DD-r²SCAN and HISS F_O–v_Zr(0) changes its electronic state on the way to the conduction band, probably as its remaining hole hops to the carrier's atom. Its curve is extended from before that change.", "In DD-r²SCAN the carrier changes its orbital on the defect between the minima. The curves keep to one orbital, so barriers beyond that change are less sure.", "In r²SCAN the level lies outside the gap, so one of the two charges would give up its carrier to a band.", "With no defect, this host traps two holes in HSE06 as an O–O bond, and this level is little deeper than that, if at all. "]}, "run_times": ["HSE06 relaxation and search for lower electronic states in our DFT code, 4 runs (143 atoms): 30 to 152 s each on one H100.", "HSE06 in our DFT code: both charges' relaxations, the points of both curves, and the searches for lower electronic states (143 atoms): 623 s on one H100.", "HSE06 relaxation of the perfect supercell, and band edges in the primitive cell, in our DFT code (144 atoms): 24 s on one H200.", "HSE06 electron–phonon couplings with the band edges in our DFT code (143 atoms): 165 s on one H100.", "DD-r²SCAN in our DFT code: both charges' relaxations, the points of both curves, and the searches for lower electronic states (143 atoms): 596 s on one H100.", "DD-r²SCAN relaxation of the perfect supercell, and band edges in the primitive cell, in our DFT code (144 atoms): 31 s on one H200.", "HISS in our DFT code: both charges' relaxations, the points of both curves, and the searches for lower electronic states (143 atoms): 478 s on one H100.", "HISS relaxation of the perfect supercell, and band edges in the primitive cell, in our DFT code (144 atoms): 34 s on one H200.", "r²SCAN in our DFT code: both charges' relaxations, the points of both curves, and the searches for lower electronic states (143 atoms): 3,290 s on 32 vCPUs (AMD EPYC 9755).", "r²SCAN relaxation of the perfect supercell, and band edges in the primitive cell, in our DFT code (144 atoms): 30 s on 32 vCPUs (AMD EPYC)."]}